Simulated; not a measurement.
{"formula": "Zn2SiO4", "space_group": "I-42d", "property": "shifts of the vibrations at Γ with pressure", "method": {"name": "harmonic modes at Γ, from force constants by perturbation theory in r²SCAN, in cells with 2% less and more volume, with the shape and atoms relaxed", "program": "The DFT code, with our own scripts for the modes and their slopes", "known_error": "In our tests on 14 insulators without moments, half of 62 measured slopes, all under 10 cm⁻¹ per GPa, were met within 0.4, and nine in ten within 1.1."}, "notes": ["A Grüneisen parameter is −d ln ν/d ln V, and a slope is that times the frequency over the bulk modulus, both at zero pressure and 0 K.", "In our tests, two codes' Grüneisen parameters differed by up to 0.15 for lines above 170 cm⁻¹, and mostly by up to 0.4 for those from 90 to 150, and none under 90 was compared. For a line near 90 cm⁻¹ that pressure softens fast, they were −5.9 and −4.4.", "Polar modes are taken at their transverse frequencies.", "The remaining notes are on the crystal's structure and ground state.", "The measured crystal that matches it was made under high pressure, and may be only metastable at normal pressure.", "A real form can lie above another if it is made at high pressure or temperature. DFT can also misrank two forms, as r²SCAN puts rutile above anatase, and hcp Co above bcc.", "The gap in r²SCAN is typically 20 to 30% too narrow, by our tests."], "caution": "The crystal's structure or ground state is in some doubt; see the notes after the results.", "structure": {"cell": {"a": 7.013, "c": 6.441}, "sites": [["Zn", "8d", 0.3438, 0.25, 0.125], ["Si", "4a", 0, 0, 0], ["O", "16e", 0.0151, 0.693, 0.3921]], "relaxed_in": "r²SCAN", "starting_structure": "a measured one from the Crystallography Open Database"}, "values": {"highest_mode_slope_cm-1_per_GPa": 6.0, "highest_mode_gruneisen_parameter": 0.96, "least_gruneisen_parameter_of_modes_from_50_cm-1": -2.5, "modes": [{"frequency_cm-1": 104, "symmetry": "E", "allowed_in": "Raman and infrared", "gruneisen_parameter": -2.5, "slope_cm-1_per_GPa": -1.7, "kinetic_energy_and_motion": "Zn 65%, O 28%"}, {"frequency_cm-1": 110, "symmetry": "A1", "allowed_in": "Raman", "gruneisen_parameter": -1.4, "slope_cm-1_per_GPa": -1.1, "kinetic_energy_and_motion": "Zn 77%, O 23%"}, {"frequency_cm-1": 120, "symmetry": "B2", "allowed_in": "Raman and infrared", "gruneisen_parameter": -0.3, "slope_cm-1_per_GPa": -0.2, "kinetic_energy_and_motion": "Zn 76%, O 17%"}, {"frequency_cm-1": 136, "symmetry": "A2", "allowed_in": "neither Raman nor infrared", "gruneisen_parameter": 0.0, "slope_cm-1_per_GPa": 0.0, "kinetic_energy_and_motion": "Zn 86%"}, {"frequency_cm-1": 161, "symmetry": "B1", "allowed_in": "Raman", "gruneisen_parameter": -0.5, "slope_cm-1_per_GPa": -0.6, "kinetic_energy_and_motion": "Zn 73%"}, {"frequency_cm-1": 163, "symmetry": "E", "allowed_in": "Raman and infrared", "gruneisen_parameter": 0.0, "slope_cm-1_per_GPa": 0.0, "kinetic_energy_and_motion": "Zn 58%, O 27%"}, {"frequency_cm-1": 183, "symmetry": "E", "allowed_in": "Raman and infrared", "gruneisen_parameter": -0.92, "slope_cm-1_per_GPa": -1.1, "kinetic_energy_and_motion": "O 54%, Zn 46%"}, {"frequency_cm-1": 191, "symmetry": "A2", "allowed_in": "neither Raman nor infrared", "gruneisen_parameter": 1.01, "slope_cm-1_per_GPa": 1.3, "kinetic_energy_and_motion": "Zn 94%"}, {"frequency_cm-1": 239, "symmetry": "A1", "allowed_in": "Raman", "gruneisen_parameter": -0.54, "slope_cm-1_per_GPa": -0.9, "kinetic_energy_and_motion": "O 86%; bends SiO₄ groups"}, {"frequency_cm-1": 256, "symmetry": "B2", "allowed_in": "Raman and infrared", "gruneisen_parameter": 1.06, "slope_cm-1_per_GPa": 1.8, "kinetic_energy_and_motion": "O 56%, Zn 44%"}, {"frequency_cm-1": 260, "symmetry": "E", "allowed_in": "Raman and infrared", "gruneisen_parameter": 0.16, "slope_cm-1_per_GPa": 0.3, "kinetic_energy_and_motion": "O 77%, Zn 16%"}, {"frequency_cm-1": 306, "symmetry": "B1", "allowed_in": "Raman", "gruneisen_parameter": 1.66, "slope_cm-1_per_GPa": 3.4, "kinetic_energy_and_motion": "O 53%, Zn 24%, Si 23%; shifts SiO₄ groups"}, {"frequency_cm-1": 331, "symmetry": "A2", "allowed_in": "neither Raman nor infrared", "gruneisen_parameter": 0.51, "slope_cm-1_per_GPa": 1.1, "kinetic_energy_and_motion": "O 89%"}, {"frequency_cm-1": 369, "symmetry": "E", "allowed_in": "Raman and infrared", "gruneisen_parameter": 1.67, "slope_cm-1_per_GPa": 4.1, "kinetic_energy_and_motion": "O 49%, Zn 28%, Si 23%; stretches Zn–O"}, {"frequency_cm-1": 413, "symmetry": "B2", "allowed_in": "Raman and infrared", "gruneisen_parameter": 0.91, "slope_cm-1_per_GPa": 2.5, "kinetic_energy_and_motion": "O 57%, Si 28%, Zn 15%; bends SiO₄ groups"}, {"frequency_cm-1": 417, "symmetry": "E", "allowed_in": "Raman and infrared", "gruneisen_parameter": 1.48, "slope_cm-1_per_GPa": 4.1, "kinetic_energy_and_motion": "O 51%, Si 26%, Zn 23%; stretches Zn–O"}, {"frequency_cm-1": 453, "symmetry": "B1", "allowed_in": "Raman", "gruneisen_parameter": 0.11, "slope_cm-1_per_GPa": 0.3, "kinetic_energy_and_motion": "O 75%, Si 22%; bends SiO₄ groups"}, {"frequency_cm-1": 477, "symmetry": "A1", "allowed_in": "Raman", "gruneisen_parameter": 1.5, "slope_cm-1_per_GPa": 4.8, "kinetic_energy_and_motion": "O 91%; stretches Zn–O"}, {"frequency_cm-1": 537, "symmetry": "A2", "allowed_in": "neither Raman nor infrared", "gruneisen_parameter": 1.79, "slope_cm-1_per_GPa": 6.4, "kinetic_energy_and_motion": "O 92%; stretches Zn–O"}, {"frequency_cm-1": 541, "symmetry": "B2", "allowed_in": "Raman and infrared", "gruneisen_parameter": 1.16, "slope_cm-1_per_GPa": 4.2, "kinetic_energy_and_motion": "O 85%; bends SiO₄ groups"}, {"frequency_cm-1": 548, "symmetry": "E", "allowed_in": "Raman and infrared", "gruneisen_parameter": 1.12, "slope_cm-1_per_GPa": 4.1, "kinetic_energy_and_motion": "O 80%, Si 16%; bends SiO₄ groups"}, {"frequency_cm-1": 607, "symmetry": "E", "allowed_in": "Raman and infrared", "gruneisen_parameter": 1.15, "slope_cm-1_per_GPa": 4.7, "kinetic_energy_and_motion": "O 88%; bends SiO₄ groups"}, {"frequency_cm-1": 629, "symmetry": "B1", "allowed_in": "Raman", "gruneisen_parameter": 1.22, "slope_cm-1_per_GPa": 5.1, "kinetic_energy_and_motion": "O 97%; bends SiO₄ groups"}, {"frequency_cm-1": 845, "symmetry": "A2", "allowed_in": "neither Raman nor infrared", "gruneisen_parameter": 0.8, "slope_cm-1_per_GPa": 4.5, "kinetic_energy_and_motion": "O 99%; stretches Si–O symmetrically"}, {"frequency_cm-1": 859, "symmetry": "A1", "allowed_in": "Raman", "gruneisen_parameter": 0.79, "slope_cm-1_per_GPa": 4.5, "kinetic_energy_and_motion": "O 100%; stretches Si–O symmetrically"}, {"frequency_cm-1": 867, "symmetry": "B1", "allowed_in": "Raman", "gruneisen_parameter": 0.77, "slope_cm-1_per_GPa": 4.5, "kinetic_energy_and_motion": "O 61%, Si 39%; stretches Si–O antisymmetrically"}, {"frequency_cm-1": 875, "symmetry": "B2", "allowed_in": "Raman and infrared", "gruneisen_parameter": 0.8, "slope_cm-1_per_GPa": 4.7, "kinetic_energy_and_motion": "O 56%, Si 44%; stretches Si–O antisymmetrically"}, {"frequency_cm-1": 894, "symmetry": "E", "allowed_in": "Raman and infrared", "gruneisen_parameter": 1.0, "slope_cm-1_per_GPa": 6.0, "kinetic_energy_and_motion": "O 58%, Si 42%; stretches Si–O antisymmetrically"}, {"frequency_cm-1": 926, "symmetry": "E", "allowed_in": "Raman and infrared", "gruneisen_parameter": 0.96, "slope_cm-1_per_GPa": 6.0, "kinetic_energy_and_motion": "O 58%, Si 42%; stretches Si–O antisymmetrically"}], "bulk_modulus_GPa": 150, "percent_change_of_axes_for_1_percent_of_volume": {"a": 0.34, "c": 0.31}}, "ground_state": {"method": "r²SCAN", "program": "dft", "energy_above_hull_meV_per_atom": 16, "magnetic_order": "none"}, "notes_on_the_results": {"notes": ["A separate calculation of its harmonic spectrum, by frozen waves, found no imaginary mode at its own wavevectors.", "The remaining notes are on the crystal's structure and ground state.", "The crystal lies 16 meV per atom above another structure of this formula, a measured one (COD 9007627) in space group R-3."]}, "run_times": {"this_property": ["r²SCAN relaxation in a fixed cell, 7 runs (14 atoms, 256 k-points): from 6 s (1 step) to 11 s (4 steps) on 16 vCPUs (AMD EPYC), summing to 66 s.", "r²SCAN DFPT Γ-point phonons with their ground state, 3 runs (14 atoms, 4×4×4 k-mesh): 18 to 21 s each on 16 vCPUs (AMD EPYC), summing to 58 s.", "Together these used 33 vCPU-minutes."]}}